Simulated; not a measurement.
{"formula": "CuNb13O33", "space_group": "C2/m", "property": "point defect", "of": {"defect": "Nb on Cu's site"}, "method": {"name": "HSE06 supercell at one k-point, with the atoms held where r²SCAN left them after a search in PBEsol, and corrected for its size", "program": "VASP 6.6.1, with our DFT code for the band gap and the permittivities, and pydefect 0.10.1 for the correction"}, "notes": ["Where Nb has a partly filled d or f shell, its levels are less sure, since its structures and spins come from semilocal functionals, and a hybrid too can misplace such a shell.", "Only the nearest neighbours are listed, so longer bonds may be left out.", "The remaining notes are on the crystal's structure and ground state.", "r²SCAN binds monovalent Cu in oxides too weakly against divalent Cu and the metal, by about 0.1 eV for each Cu atom in our test against measurement. So it makes Cu₂O unstable against CuO and Cu, though the real one is stable.", "r²SCAN puts Cu's and Ag's filled d levels too high, so such a compound's gap is typically 0.8 to 1.5 eV too narrow, and can close."], "caution": "Some of these results are doubtful; see the notes after them.", "values": {"host_band_gap_eV": 1.97, "stable_charges": null, "transition_levels": [{"charges": "+4/+3", "above_valence_band_eV": 0.73, "below_conduction_band_eV": 1.24}, {"charges": "+3/+2", "above_valence_band_eV": 1.55, "below_conduction_band_eV": 0.43}, {"charges": "+2/+1", "above_valence_band_eV": null, "below_conduction_band_eV": null}, {"charges": "+1/0", "above_valence_band_eV": null, "below_conduction_band_eV": null}]}, "structure": {"cell": {"a": 22.619, "b": 3.811, "c": 15.502, "beta": 91.55}, "sites": [["Cu", "2a", 0, 0, 0], ["Nb", "2c", 0, 0, 0.5], ["Nb", "4i", 0.0694, 0, 0.7285], ["Nb", "4i", 0.088, 0, 0.1805], ["Nb", "4i", 0.1389, 0, 0.9665], ["Nb", "4i", 0.156, 0, 0.4082], ["Nb", "4i", 0.2242, 0, 0.6384], ["Nb", "4i", 0.2927, 0, 0.8726], ["O", "2d", 0, 0.5, 0.5], ["O", "4i", 0.0125, 0, 0.2116], ["O", "4i", 0.0345, 0, 0.6198], ["O", "4i", 0.0731, 0, 0.0486], ["O", "4i", 0.0825, 0, 0.4531], ["O", "4i", 0.102, 0, 0.8649], ["O", "4i", 0.129, 0, 0.2896], ["O", "4i", 0.1526, 0, 0.6931], ["O", "4i", 0.1821, 0, 0.113], ["O", "4i", 0.1959, 0, 0.5267], ["O", "4i", 0.2235, 0, 0.9307], ["O", "4i", 0.2512, 0, 0.3624], ["O", "4i", 0.2664, 0, 0.7637], ["O", "4i", 0.3201, 0, 0.5989], ["O", "4i", 0.3456, 0, 0.0028], ["O", "4i", 0.3884, 0, 0.8336], ["O", "4i", 0.4294, 0, 0.2536]], "relaxed_in": "r²SCAN", "starting_structure": "a measured one from the Crystallography Open Database"}, "ground_state": {"method": "r²SCAN", "program": "our DFT code", "energy_above_hull_meV_per_atom": 3, "magnetic_order": "none"}, "notes_on_the_results": {"notes": ["By its imaginary polar vibration the perfect crystal would distort at 0 K, and these numbers are for the undistorted form.", "Charges from +4 to +2 were calculated, in a supercell of 141 atoms whose images lie 11.4 Å apart. There, at one mean-value k-point, away from Γ, VASP relaxed eight defect structures with PBEsol, and then, with r²SCAN, the best at each charge that the defect held. A relaxation stops, often at its first step in the second functional, once it is predicted to gain under 4 meV more in the first or 8 meV in the second, and that gain is counted. One that runs out of steps may have up to 50 meV left. The size correction (after Kumagai and Oba) uses a static permittivity taken as 42 to over 200 by axis. In our DFT code's perturbation theory with r²SCAN a polar vibration is imaginary, at 131i cm⁻¹, so the crystal has no static permittivity of its own, and that vibration is taken as real and very soft.", "VASP then ran HSE06 on three of the defect's structures and on the perfect cell, with the atoms held. Those are the states that were stable in r²SCAN or might become so, with any other spin that lay lowest in PBEsol but that neither of the two could hold, and the hybrid hasn't tested any other charge. The valence-band top is the perfect cell's highest level, moved by r²SCAN's step from its k-point to the true top, and the gap of 2.0 eV is HSE06's by our DFT code.", "As the Fermi level rises through the gap, the defect's charge seems to go from +4 to +3, then +2, then +1, then 0. (+4/+3) lies 0.73 eV above the valence-band top and 1.24 eV below the conduction-band bottom. (+3/+2) lies 1.55 eV above the valence-band top and 0.43 eV below the conduction-band bottom. (+2/+1) isn't settled: at a charge of +1, its electron might trap itself in so polar a crystal, and no distortion that would trap it was calculated. (+1/0) isn't settled: at a charge of +1, its electron might trap itself in so polar a crystal, and no distortion that would trap it was calculated. It isn't known whether the defect can turn negative.", "Counting from the valence-band top, the study from r²SCAN's energies, in the same gap, has (+4/+3) at 0.96 eV; (+3/+2) at 1.47 eV; (+2/+1) not settled; (+1/0) not settled. Not all of that study's levels are settled.", "At a charge of +4, it has 4 O at 1.85 to 2.08 Å, where Cu had 2 O at 1.80 Å, and lies 1.3 Å off the site. At a charge of +3, with one unpaired electron and 85% of the atoms' spin on one Nb and one Cu, it has 4 O at 1.89 to 2.09 Å, where Cu had 2 O at 1.80 Å, and lies 1.1 Å off the site. At a charge of +2, it has 4 O at 1.91 to 2.10 Å, where Cu had 2 O at 1.80 Å, and lies 1.0 Å off the site, and one Cu atom has moved 1.1 Å towards the defect's site.", "At a charge of +4, HSE06 leaves a force of 1.2 eV/Å, net of any in the perfect cell, on an atom, so that state might gain up to some tenths of an eV by relaxing."], "on_the_method": {"known_error": "This sort of defect wasn't checked systematically, but donors' levels deeper than 0.1 eV were 0.3 eV from measured ones on average, and anion vacancies' 0.5 eV."}}, "run_times": {"this_property": ["Our DFT code, r²SCAN single point (47 atoms, 20 k-points): 11 s on 16 vCPUs (AMD EPYC).", "Our DFT code, HSE06 single point with band energies (47 atoms, 20 k-points, bands at 3 k-points): 8.5 min on 32 vCPUs (Intel Xeon).", "Our DFT code, r²SCAN single point with band energies (47 atoms, 40 k-points, bands at 4 k-points): 11 s on 16 vCPUs (AMD EPYC).", "Our DFT code, r²SCAN DFPT Γ-point phonons, permittivity and Born charges with their ground state (47 atoms, 40 k-points, further k-points of its own for the field's response): 9.4 min on 16 vCPUs (AMD EPYC).", "pydefect, finite-size charge corrections, 14 runs: 2 to 5 s each on 4 vCPUs (AMD EPYC), summing to 53 s.", "Its runs, timed or not, include those on the perfect crystal, and the semilocal search for the defect's structures."]}}